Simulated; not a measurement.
{"formula": "Sr2NiAuIn4", "space_group": "Amm2", "property": "relaxed structure and formation energy", "method": {"name": "r²SCAN", "program": "dft", "known_error": "On alloys and other crystals with few anions or none in our tests, it missed measured formation enthalpies by 0.05 eV per atom and volumes by 1.5% on average. Its competing phases and elements may have used any of our builds. Put on one zero, their energies agreed within 0.13 meV per atom in nine of ten, but about one magnetic run in fifty ended in another state."}, "notes": ["A learned potential took the relaxation's first steps, and DFT finished it. No distortion of lower symmetry was looked for, except any that an order of spins or orbitals brings, so the crystal may be unstable against one.", "The values with spin–orbit coupling rest on a further run, with no atom moved. All the others leave it out.", "The hull is built from a list of measured and predicted phases of these elements, in the same method. Most of those were relaxed by a learned potential and then loosely by DFT, which in a few left the potential's cell as it was.", "In our tests the cohesive energies of 22 transition metals missed by 0.4 eV per atom on average, and a compound carries its elements' errors in proportion.", "The states at the Fermi level are averaged over about 0.1 eV.", "A label such as Sr1 counts that element's sites, in the structure's order.", "Our list of phases has no other structure of this formula, so none was compared."], "values": {"formation_energy_eV_per_atom": -0.516, "energy_above_hull_meV_per_atom": 52, "cohesive_energy_eV_per_atom": 3.17, "band_gap_eV": 0.0, "states_at_fermi_level_per_eV_per_atom": 0.43, "unenhanced_sommerfeld_coefficient_mJ_per_K2_per_mol_of_atoms": 1.0, "density_g_per_cm3": 7.44, "volume_Å3_per_atom": 24.83, "magnetic_order": "none", "formation_energy_with_spin_orbit_eV_per_atom": -0.525, "band_gap_with_spin_orbit_eV": 0.0, "states_at_fermi_level_with_spin_orbit_per_eV_per_atom": 0.43, "dimensions_of_bonding": 3, "is_polar": true, "nearest_neighbours_Å": {"Ni–In": 2.67, "Au–In": 2.83, "Sr–Ni": 3.12, "Sr–Au": 3.2}, "neighbours": {"Sr1": "3 Ni (1 at 3.12 and 2 at 3.40 Å), 10 In (4 at 3.39, 4 at 3.57 and 2 at 3.61 Å) and 2 Sr at 4.12 Å", "Sr2": "3 Au (1 at 3.20 and 2 at 3.34 Å), 10 In (4 at 3.50, 2 at 3.63 and 4 at 3.70 Å) and 2 Sr at 4.12 Å", "Ni": "6 In (2 at 2.67 and 4 at 2.76 Å) and 3 Sr (1 at 3.12 and 2 at 3.40 Å)", "Au": "6 In (2 at 2.83 and 4 at 2.87 Å) and 3 Sr (1 at 3.20 and 2 at 3.34 Å)", "In1": "2 Ni at 2.76 Å, 1 Au at 2.83 Å, 3 In (1 at 2.90 and 2 at 3.19 Å) and 5 Sr (2 at 3.50, 2 at 3.57 and 1 at 3.61 Å)", "In2": "1 Ni at 2.67 Å, 2 Au at 2.87 Å, 4 In (2 at 3.19, 1 at 3.29 and 1 at 3.65 Å) and 5 Sr (2 at 3.39, 1 at 3.63 and 2 at 3.70 Å)"}, "lowest_mixture_of_other_formulas": [{"formula": "SrIn2", "space_group": "P6_3/mmc", "share_of_atoms": 0.375, "formation_energy_eV_per_atom": -0.621, "structure_is_from": "the Materials Project"}, {"formula": "SrAuIn", "space_group": "Pnma", "share_of_atoms": 0.375, "formation_energy_eV_per_atom": -0.745, "structure_is_from": "the Materials Project"}, {"formula": "NiIn", "space_group": "P6/mmm", "share_of_atoms": 0.25, "formation_energy_eV_per_atom": -0.222, "structure_is_from": "the Materials Project"}], "energy_above_that_mixture_meV_per_atom": 52}, "structure": {"cell": {"a": 7.842, "b": 4.452, "c": 11.377}, "sites": [["Sr", "2a", 0, 0, 0], ["Sr", "2b", 0.5, 0, 0.1119], ["Ni", "2a", 0, 0, 0.2744], ["Au", "2b", 0.5, 0, 0.8311], ["In", "4c", 0.1852, 0, 0.7092], ["In", "4c", 0.2901, 0, 0.3968]], "relaxed_in": "r²SCAN", "before_relaxation": {"source": "a calculated one from the Open Quantum Materials Database", "space_group": "Amm2", "cell": {"a": 7.95, "b": 4.517, "c": 11.238}, "sites": [["Sr", "2a", 0, 0, 0], ["Sr", "2b", 0.5, 0, 0.12], ["Ni", "2a", 0, 0, 0.2772], ["Au", "2b", 0.5, 0, 0.8368], ["In", "4c", 0.1856, 0, 0.7085], ["In", "4c", 0.2894, 0, 0.4052]]}}, "notes_on_the_results": {"notes": ["The formation energy is relative to fcc Sr (ferromagnetic in r²SCAN, unlike the real metal; the moments lower that metal by about 8 meV per Sr atom), ferromagnetic fcc Ni, fcc Au and tetragonal In.", "No lower state came from starting with parallel or opposed spins."]}, "run_times": {"relaxation_and_ground_state": ["The learned potential PET-OMat, first guess at the structure, which DFT may not use (8 atoms): 12 s on 4 vCPUs (AMD EPYC).", "r²SCAN single point, 6 runs (8 atoms): from 12 s (192 k-points, light settings) to 44 s (540 k-points) on 4 vCPUs (AMD EPYC), summing to 2.2 min.", "r²SCAN single point, 4 runs (16 atoms, 96 k-points, spin-polarised, light settings): 21 to 27 s each on 16 vCPUs (AMD EPYC), summing to 98 s.", "r²SCAN relaxation (8 atoms, 240 k-points, 5 steps): 14 s on 16 vCPUs (AMD EPYC).", "r²SCAN single point with band energies (8 atoms, 240 k-points, bands at 217 k-points): 28 s on 16 vCPUs (AMD EPYC).", "r²SCAN single point with density of states (8 atoms, 108 k-points, 864-point k-mesh for the density of states): 20 s on 16 vCPUs (AMD EPYC).", "r²SCAN+SOC single point with density of states (8 atoms, 108 k-points, 864-point k-mesh for the density of states): 44 s on 16 vCPUs (AMD EPYC).", "Together these used 64 vCPU-minutes."]}}